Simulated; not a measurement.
{"formula": "LuNi2B2C", "space_group": "I4/mmm", "property": "relaxed structure and ground state", "method": {"name": "MS2", "program": "VASP 6.6.1", "in_general": "The crystal is relaxed with density functional theory in VASP, a plane-wave PAW code, using MS2, a meta-GGA functional, with spin. DFT starts from a learned potential's guess (PET-MAD or PET-OMat) where that lies near the starting structure, and from the starting structure too where the guess goes far. A few collinear magnetic orders are tried wherever a moment survives, and the relaxation keeps the starting symmetry unless such an order lowers it. All this is at 0 K, for perfectly ordered crystals, without zero-point energy, spin–orbit coupling, a Hubbard U or long-range dispersion forces. VASP gives the energies, forces and stresses, and our own optimiser moves the atoms and the cell, with the stress corrected for the finite cutoff. In our tests, runs on one structure settled in states up to 0.17 eV per atom apart, and volumes were up to 8% too small."}, "values": {"volume_Å3_per_atom": 10.35, "density_g_per_cm3": 8.72, "formation_energy_eV_per_atom": -0.427, "band_gap_eV": 0.0, "magnetic_order": "none"}, "structure": {"cell": {"a": 3.437, "c": 10.512}, "sites": [["Lu", "2a", 0, 0, 0], ["Ni", "4d", 0, 0.5, 0.25], ["B", "4e", 0, 0, 0.3597], ["C", "2b", 0, 0, 0.5]], "relaxed_in": "MS2", "starting_structure": "a calculated one from the Materials Project", "before_relaxation": {"space_group": "I4/mmm", "cell": {"a": 3.466, "c": 10.546}, "sites": [["Lu", "2a", 0, 0, 0], ["Ni", "4d", 0, 0.5, 0.25], ["B", "4e", 0, 0, 0.359], ["C", "2b", 0, 0, 0.5]]}}, "notes_on_the_results": {"notes": ["Relaxed LuNi₂B₂C: space group I4/mmm, 6 atoms in the primitive cell, 10.35 Å³ per atom, 8.72 g/cm³", "Neighbours: Lu has 4 C at 2.43 Å, 8 B at 2.84 Å, 8 Ni at 3.14 Å and 4 Lu at 3.44 Å. Ni has 4 B at 2.07 Å, 4 Ni at 2.43 Å and 4 Lu at 3.14 Å [NiB₄ tetrahedron]. B has 1 C at 1.47 Å, 4 Ni at 2.07 Å and 4 Lu at 2.84 Å. C has 2 B at 1.47 Å (180° apart) and 4 Lu at 2.43 Å.", "Formation energy: −0.427 eV per atom, from hcp Lu (space group P6_3/mmc), ferromagnetic fcc Ni (space group Fm-3m), α-rhombohedral B (space group R-3m) and graphite (space group P6_3/mmc).", "Magnetism: no moments. No lower state came from starting with parallel or opposed spins.", "Band gap (MS2): none, so it is a metal. The density of states at the Fermi level, averaged over about 0.1 eV, is 0.54 per eV per atom."]}, "run_times": {"this_calculation": ["VASP, MS2 single point, 12 runs: from 1.9 min (6 atoms, 72 k-points, spin-polarised, light settings) to 32 min (12 atoms, 200 k-points, spin-polarised, light settings) on 4 vCPUs, summing to 2.2 h.", "The learned potential PET-OMat, finite-difference Hessian to precondition DFT's relaxation (6 atoms): 5 s on 4 vCPUs (AMD EPYC).", "VASP, MS2 relaxation (6 atoms, 288 k-points, 3 steps): 6.3 min on 4 vCPUs (AMD EPYC).", "VASP, MS2 single point with band energies (6 atoms, 800 k-points, bands at 172 k-points): 4.0 min on 16 vCPUs (AMD EPYC).", "Together these used 10 vCPU-hours."]}}